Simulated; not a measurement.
{"formula": "Tl3ZnBr5", "space_group": "I4/mcm", "property": "spin–orbit splittings at the band edges", "method": {"name": "r²SCAN with spin–orbit coupling", "program": "dft", "known_error": "In our tests on 11 semiconductors with no atom heavier than tellurium, r²SCAN's split-off energies were typically 5% under the measured ones (in Carrier and Wei, arXiv:cond-mat/0403409), while its gaps are usually too narrow, and its spin splittings have had only one test against measurement (Sakano et al., arXiv:1205.3005)."}, "notes": ["The bands, and so the gap, were made self-consistent with spin–orbit coupling, with no atom moved.", "The crystal has an inversion, which with time reversal keeps every level twofold, so no band's spins are split.", "Coordinates of k are in the reciprocal axes of the conventional cell.", "The remaining notes are on the crystal's structure and ground state.", "Without spin–orbit coupling, the gap in r²SCAN+rVV10 of a halide of Tl or Pb is typically about 10% too narrow.", "With spin–orbit coupling a gap in r²SCAN+rVV10 is usually too narrow, so it needn't be nearer the real one than the gap without."], "values": {"r²SCAN_gap_without_the_coupling_eV": 3.27, "r²SCAN_gap_with_the_coupling_eV": 2.93, "valence_top_at": "Γ", "conduction_bottom_at": "near k = (0.01, 0, 0.92)", "valence_spin_splitting_meV": 0, "valence_spin_splitting_coefficient_α_eV_Å": 0, "conduction_spin_splitting_meV": 0, "conduction_spin_splitting_coefficient_α_eV_Å": 0}, "structure": {"cell": {"a": 8.547, "c": 15.132}, "sites": [["Tl", "4a", 0, 0, 0.25], ["Tl", "8h", 0.151, 0.651, 0], ["Zn", "4b", 0, 0.5, 0.25], ["Br", "4c", 0, 0, 0], ["Br", "16l", 0.1572, 0.6572, 0.3472]], "relaxed_in": "r²SCAN+rVV10", "starting_structure": "a calculated one from the Alexandria database"}, "ground_state": {"method": "r²SCAN+rVV10", "program": "dft", "energy_above_hull_meV_per_atom": 0, "magnetic_order": "none"}, "notes_on_the_results": {"notes": ["Without the coupling, neither edge is a threefold level that lies clear of the other bands, so no split-off energy is given."]}, "run_times": {"this_property": ["r²SCAN single point, 2 runs (18 atoms): 9 s (16 k-points) and 16 s (75 k-points) on 4 vCPUs (Intel Xeon).", "r²SCAN single point with band energies (18 atoms, 16 k-points, bands at 38 k-points): 15 s on 16 vCPUs (Intel Xeon).", "r²SCAN single point with band energies, 2 runs (18 atoms, 16 k-points): 18 s (bands at 17 k-points) and 23 s (bands at 6 k-points) on 4 vCPUs (Intel Xeon).", "r²SCAN+SOC single point with band energies (18 atoms, 16 k-points, with a search for the band edges over many further k-points): 42 s on 16 vCPUs (Intel Xeon).", "Together these used 20 vCPU-minutes."]}}